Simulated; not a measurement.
{"formula": "Ba2CoWO6", "space_group": "Fm-3m", "property": "relaxed structure and ground state", "method": {"name": "r²SCAN+D3", "program": "dft", "in_general": "The crystal is relaxed with density functional theory in a plane-wave PAW code, using r²SCAN+D3, with spin. That is r²SCAN, a meta-GGA functional, with the D3(BJ) correction for dispersion forces. DFT starts from a learned potential's guess (PET-MAD or PET-OMat) where that lies near the starting structure, and from the starting structure too where the guess goes far. A few collinear magnetic orders are tried wherever a moment survives, and the relaxation keeps the starting symmetry unless such an order lowers it. All this is at 0 K, for perfectly ordered crystals, without zero-point energy, spin–orbit coupling or a Hubbard U. D3 adds an attraction between pairs of atoms, whose strength goes by their elements and their numbers of neighbours. It is used with Becke–Johnson damping and without its three-body term. D4 has one, but its pair terms differ too, since they depend on charges and have other fitted numbers. In the binding between layers, chains or molecules, that difference outweighed the triples in about half of 38 crystals that we compared. For some elements the pairs' strength can change abruptly with the number of neighbours, which put steps of up to 75 meV per atom in the energies of their measured crystals as we scaled the cells. Such steps turned up with Cr, Mn, Fe, Co, Ni, Ge, Mo, Tc, Ru, Pd, In, Sn, W, Re, Tl and Pb, though seldom with some of them."}, "notes": ["The dispersion term of r²SCAN+D3 can change abruptly with an atom's number of neighbours. As we scaled measured crystals' cells, this put steps of up to 15 meV per atom in the energies of some with Co, and of up to 8 meV per atom in the energies of some with W. We didn't check this crystal or its elements' references for such a step. One could make its cell and energy wrong."], "structure": {"cell": {"a": 8.078}, "sites": [["Ba", "8c", 0.25, 0.25, 0.25], ["Co", "4a", 0, 0, 0], ["W", "4b", 0.5, 0.5, 0.5], ["O", "24e", 0.2613, 0, 0]], "relaxed_in": "r²SCAN+D3", "starting_structure": "a measured one from the Crystallography Open Database", "before_relaxation": {"space_group": "Fm-3m", "cell": {"a": 8.108}, "sites": [["Ba", "8c", 0.25, 0.25, 0.25], ["Co", "4a", 0, 0, 0], ["W", "4b", 0.5, 0.5, 0.5], ["O", "24e", 0.2625, 0, 0]]}}, "values": {"volume_Å3_per_atom": 13.18, "density_g_per_cm3": 7.73, "formation_energy_eV_per_atom": -2.657, "band_gap_eV": 0.64, "least_direct_gap_eV": 1.34, "magnetic_order": "ferromagnetic", "net_spin_moment_μB_per_formula_unit": 3.0, "largest_atomic_spin_moment_μB": 2.61}, "measured": ["Measured at an unlisted temperature: a = 8.108 Å (Martínez-Lope et al., European Journal of Inorganic Chemistry, page 2463, 2002; COD 4031514). The relaxed volume is 1.1% smaller. In the measured cell, the relaxed fractional coordinates put every atom within 0.01 Å of its measured place."], "notes_on_the_results": {"notes": ["Relaxed Ba₂CoWO₆: space group Fm-3m, 10 atoms in the primitive cell, 13.18 Å³ per atom, 7.73 g/cm³", "Neighbours: Ba has 12 O at 2.86 Å [BaO₁₂ cuboctahedron]. Co has 6 O at 2.11 Å [CoO₆ octahedron]. W has 6 O at 1.93 Å [WO₆ octahedron]. O has 1 W at 1.93 Å, 1 Co at 2.11 Å (W–O–Co 180°) and 4 Ba at 2.86 Å. The shortest Ba–Co distance is 3.50 Å and Ba–W 3.50 Å.", "Formation energy: −2.657 eV per atom, from bcc Ba (space group Im-3m), ferromagnetic fcc Co (space group Fm-3m; r²SCAN+D3 puts this form 24 meV per atom lower than hcp Co), bcc W (space group Im-3m) and O₂ molecules.", "Magnetism: ferromagnetic, with a net moment of 3.00 μB per formula unit (μ₀M = 0.265 T). The moments within atomic spheres, whose radii are about 0.4 of each atom's shortest bond and so grow with it, are Co 2.61, O 0.05 μB.", "This is the lowest state found from 11 collinear starts. On one structure close to the final one, rougher runs with fewer k-points give the states these energies in meV per Co, by the share of Co–Co pairs that are opposed: parallel, 0; 2/3 at 5.71 Å, +124; half at 5.71 Å, +289. With each relaxed and with the full k-points, the best other state lies 74 meV per Co higher. In the list, the state at +289 is a metal.", "The starting symmetry leaves electrons in a partly filled degenerate level, so strains that split it were tried too, and led to this state.", "Parallel spins gain 317 meV per Co on leaving the crystal's symmetry, under which the electrons share a degenerate level's orbitals equally. That comes from filling some of those orbitals rather than others, together with the distortion, and mostly from the filling if the atoms hardly move.", "Band gap (r²SCAN+D3): 0.64 eV, indirect, from X to Γ. Both edges belong to the minority spin. The least direct gap within one spin is 1.34 eV, at X."]}, "run_times": {"this_calculation": ["r²SCAN+D3 single point, 14 runs: from 2 s (10 atoms, 5×5×5 k-mesh, light settings) to 30 s (10 atoms, 7×7×7 k-mesh, spin-polarised) on 4 vCPUs, summing to 2.6 min.", "r²SCAN+D3 single point, 6 runs (20 atoms, spin-polarised): from 6 s (54 k-points, light settings) to 3.1 min (392 k-points) on 16 vCPUs, summing to 5.8 min.", "r²SCAN+D3 relaxation, 7 runs (spin-polarised): from 25 s (10 atoms, 7×7×7 k-mesh, 5 steps) to 6.0 min (20 atoms, 196 k-points, 2 steps) on 16 vCPUs, summing to 17 min.", "r²SCAN+D3 single point with band energies (10 atoms, 7×7×7 k-mesh, bands at 114 k-points, spin-polarised): 9 s on 16 vCPUs (AMD EPYC).", "r²SCAN+D3 single point with band energies (10 atoms, 7×7×7 k-mesh, bands at 9 k-points, spin-polarised): 29 s on 4 vCPUs (AMD EPYC).", "s-dftd3, D3 dispersion energies at several volumes (10 atoms): 1 s on 4 vCPUs (AMD EPYC).", "Together these used 6.4 vCPU-hours."]}}